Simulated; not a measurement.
{"formula": "BaCaAu2In", "space_group": "I-4m2", "property": "relaxed structure and formation energy", "method": {"name": "r²SCAN", "program": "dft", "known_error": "On alloys and other crystals with few anions or none in our tests, it missed measured formation enthalpies by 0.05 eV per atom and volumes by 1.5% on average. Its competing phases and elements may have used any of our builds. Put on one zero, their energies agreed within 0.13 meV per atom in nine of ten, but about one magnetic run in fifty ended in another state."}, "notes": ["A learned potential took the relaxation's first steps, and DFT finished it. No distortion of lower symmetry was looked for, except any that an order of spins or orbitals brings, so the crystal may be unstable against one.", "The values with spin–orbit coupling rest on a further run, with no atom moved. All the others leave it out.", "The hull is built from a list of measured and predicted phases of these elements, in the same method. Most of those were relaxed by a learned potential and then loosely by DFT, which in a few left the potential's cell as it was.", "In our tests the cohesive energies of 22 transition metals missed by 0.4 eV per atom on average, and a compound carries its elements' errors in proportion.", "The states at the Fermi level are averaged over about 0.1 eV.", "The formation energy is relative to bcc Ba, fcc Ca, fcc Au and tetragonal In.", "Our list of phases has no other structure of this formula, so none was compared."], "values": {"formation_energy_eV_per_atom": -0.726, "energy_above_hull_meV_per_atom": 57, "cohesive_energy_eV_per_atom": 3.4, "band_gap_eV": 0.0, "states_at_fermi_level_per_eV_per_atom": 0.55, "unenhanced_sommerfeld_coefficient_mJ_per_K2_per_mol_of_atoms": 1.3, "density_g_per_cm3": 8.12, "volume_Å3_per_atom": 28.05, "magnetic_order": "none", "formation_energy_with_spin_orbit_eV_per_atom": -0.734, "band_gap_with_spin_orbit_eV": 0.0, "states_at_fermi_level_with_spin_orbit_per_eV_per_atom": 0.56, "dimensions_of_bonding": 3, "is_polar": false, "nearest_neighbours_Å": {"Au–Au": 2.81, "Au–In": 2.98, "Ca–Au": 2.98, "Ba–Au": 3.56}, "neighbours": {"Ba": "8 Au at 3.56 Å, 4 Ca at 4.02 Å and 4 In at 4.02 Å", "Ca": "4 Au at 2.98 Å, 4 In at 3.27 Å and 4 Ba at 4.02 Å [distorted cuboctahedron]", "Au": "1 Au at 2.81 Å, 2 Ca at 2.98 Å, 2 In at 2.98 Å and 4 Ba at 3.56 Å", "In": "4 Au at 2.98 Å, 4 Ca at 3.27 Å and 4 Ba at 4.02 Å [distorted cuboctahedron]"}, "lowest_mixture_of_other_formulas": [{"formula": "Ca3Au3In", "space_group": "Pnma", "share_of_atoms": 0.467, "formation_energy_eV_per_atom": -0.821, "structure_is_from": "the Materials Project"}, {"formula": "Ba3Au5", "space_group": "Cmcm", "share_of_atoms": 0.267, "formation_energy_eV_per_atom": -0.81, "structure_is_by_analogy": true}, {"formula": "BaIn2", "space_group": "Imma", "share_of_atoms": 0.2, "formation_energy_eV_per_atom": -0.655, "structure_is_from": "the Materials Project"}, {"formula": "BaAu", "space_group": "Pnma", "share_of_atoms": 0.067, "formation_energy_eV_per_atom": -0.789, "structure_is_from": "the Materials Project"}], "energy_above_that_mixture_meV_per_atom": 57}, "structure": {"cell": {"a": 4.62, "c": 13.14}, "sites": [["Ba", "2a", 0, 0, 0], ["Ca", "2c", 0, 0.5, 0.25], ["Au", "4e", 0, 0, 0.3931], ["In", "2d", 0, 0.5, 0.75]], "relaxed_in": "r²SCAN", "before_relaxation": {"source": "a calculated one from the Alexandria database", "space_group": "I-4m2", "cell": {"a": 4.66, "c": 13.304}, "sites": [["Ba", "2a", 0, 0, 0], ["Ca", "2c", 0, 0.5, 0.25], ["Au", "4e", 0, 0, 0.3929], ["In", "2d", 0, 0.5, 0.75]]}}, "notes_on_the_results": {"notes": ["No lower state came from starting with parallel spins."]}, "run_times": {"relaxation_and_ground_state": ["The learned potential PET-MAD, first guess at the structure, which DFT may not use (5 atoms): 16 s on 4 vCPUs (AMD EPYC).", "r²SCAN single point, 5 runs (5 atoms): from 7 s (243 k-points, light settings) to 22 s (800 k-points) on 4 vCPUs, summing to 75 s.", "r²SCAN relaxation (5 atoms, 256 k-points, 5 steps): 21 s on 4 vCPUs (Intel Xeon).", "r²SCAN single point with band energies (5 atoms, 288 k-points, bands at 153 k-points): 23 s on 4 vCPUs (Intel Xeon).", "r²SCAN single point with density of states (5 atoms, 147 k-points, 1,176-point k-mesh for the density of states): 22 s on 4 vCPUs (Intel Xeon).", "r²SCAN+SOC single point with density of states (5 atoms, 147 k-points, 1,176-point k-mesh for the density of states): 19 s on 16 vCPUs (AMD EPYC).", "Together these used 16 vCPU-minutes."]}}